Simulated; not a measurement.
{"material": "amorphous SiO₂/largely crystalline HfO₂ with an oxide layer of 75% In and 25% Ho", "family": "dipole layers between amorphous silica and largely crystalline hafnia", "design": {"dopant": "Ho", "codopant": "In", "share": 75}, "added_cations_1e14_per_cm2": {"Ho": 1.81, "In": 5.44}, "method": "Learned potentials made this structure. NEP89 quenched the two films, and PET-MAD relaxed them, and then, with every mass set to 25 u, melted the middle of the stack at 5000 K, held it at 3200 K for 4.5 ps, cooled it to 1400 K in 9 ps and then to 100 K, and relaxed it. r²SCAN in our DFT code at 500 eV (PAW, Γ point, dipole correction) then relaxed it for up to 12 steps, towards 0.12 eV/Å. Atoms tagged 0 stayed where the potentials put them, and those tagged 2 moved as one body. The undoped stacks' and crystalline oxides' values were calculated beforehand in our DFT code, with the same PAW files. A threshold shift is the vacuum step of a blank, which is the same stack with a layer of HfO₂, less this stack's. The learned potential is poor for open 4f shells, so it melted Y in place of Ho, and only the DFT relaxation tells the two apart. There Ho is trivalent, with its 4f electrons held in the core, so their levels are left out of the gap.", "check_against_measurements": "This method missed its check: for six elements, differences between mean shifts were 0.32 V off, where 0.25 was allowed and predicting no change gives 0.44. That supports a large change's direction, and not its size. The other quantities are unchecked. No measured shift was compared for Ho. No measured shift was compared for In.", "limits": "There is no silicon channel, gate metal or fixed charge, and the layer was put at the interface by hand. The potentials have no explicit long-range electrostatics. PET-MAD's energies favour large dipoles more than r²SCAN's do, so it probably exaggerates differences between layers. The slab's free faces can set its gap. The melt's height is fixed by an assumed volume for each oxide, which the added thickness mostly repeats.", "note": "This is one small glass. Its step scatters from glass to glass by 0.6 to 1.2 V, depending on the layer, so only the mean of many is a prediction. A state's shares are as our DFT code divides it among the atoms, and another division would give other shares.", "caution": "Some of these results are doubtful; see the notes after them.", "zero_of_the_shifts": "The blank only adds HfO₂ to HfO₂, which should shift nothing, yet its vacuum step lies 0.26 ± 0.05 V from that of the stack with no layer, for an unknown cause. So the zero of these shifts is unsure by about that much, and those from the blank were mostly more negative than the measured ones. This layer's mean shift is negative from the blank and positive from the stack with no layer, so the calculation doesn't show which way it moves a threshold.", "threshold_shift_of_all_cells_V": {"mean": -0.193, "standard_error": 0.067, "cells": 126, "mean_from_the_stack_with_no_layer": 0.059}, "r2SCAN": {"vacuum_step_hafnia_less_silica_eV": -1.206, "slab_gap_eV": 3.051, "highest_filled_state_shares": {"O": 0.94, "Si": 0.0, "Hf": 0.03, "In": 0.02, "Ho": 0.01}, "lowest_empty_state_shares": {"O": 0.56, "Si": 0.04, "Hf": 0.03, "In": 0.37, "Ho": 0.01}, "threshold_shift_V": 0.238, "largest_force_left_eV_per_angstrom": 0.106, "dopants": {"Ho": {"effective_coordination_number": 5.28, "oxygen_bond_angstrom": 2.246, "share_of_its_oxygens_on_Si": 0.33, "share_of_its_oxygens_on_Hf": 0.67}, "In": {"effective_coordination_number": 4.69, "oxygen_bond_angstrom": 2.122, "share_of_its_oxygens_on_Si": 0.4, "share_of_its_oxygens_on_Hf": 0.55}}, "Si_O_Si_bridges": 42, "oxygens_on_one_Si": 12, "O_O_bonds": 0}, "structure_from_the_learned_potentials": {"cell_angstrom": [10.5, 10.5, 29.0], "elements": "O O O Si O O Si O O Si Si Si O O Si Si O Si O Si O Si Si Si O O Si O Si O O O Si Si O O Si O O Si O O Si O O O O O O O O O O Si O Si Si O O Si O O O O O O O O Si O O O O Hf Hf O O O O O O O O Hf Hf O O Hf O O O Hf O O O O Hf Hf O O O O Hf O Hf O O O Hf O Hf Hf O O O O O Hf Hf Hf O O O Hf Hf O O Hf O Hf O O O Hf O Hf O O O O Hf O Hf O In O O O In O O In O O O Ho In In O O In O O Ho", "tags": "01101111001111000100001000001101110101111011110100001100111001111000101021211221222121121211111111222211122221221211122112212211122222112112221111111111111111111111", "positions_angstrom": [[9.99, 1.163, 5.368], [6.938, 1.158, 11.186], [4.068, 7.391, 16.04], [6.334, 0.602, 7.157], [10.321, 8.398, 9.315], [7.461, 7.067, 12.203], [9.626, 5.212, 13.666], [2.463, 8.034, 13.14], [8.33, 4.993, 7.86], [7.31, 4.896, 9.124], [10.228, 1.895, 9.287], [4.397, 8.564, 9.935], [8.651, 9.881, 10.601], [0.126, 3.024, 10.386], [10.016, 8.405, 7.748], [2.273, 7.023, 6.978], [2.165, 5.665, 6.08], [6.197, 6.553, 11.425], [5.89, 4.426, 8.444], [10.462, 2.546, 6.157], [2.137, 4.033, 8.149], [7.879, 7.685, 5.934], [7.271, 3.468, 14.607], [8.198, 4.75, 6.243], [9.816, 9.944, 7.247], [5.176, 10.099, 6.605], [4.969, 8.501, 6.827], [7.59, 0.715, 6.139], [6.714, 1.075, 12.786], [6.643, 6.092, 9.953], [8.616, 7.689, 7.372], [6.439, 2.554, 13.493], [9.966, 4.519, 10.593], [10.252, 9.622, 10.351], [2.608, 6.528, 8.503], [8.381, 4.32, 10.223], [9.007, 10.452, 5.922], [4.189, 2.068, 10.899], [2.824, 4.916, 10.651], [7.718, 0.535, 9.897], [5.164, 0.452, 12.849], [3.49, 7.952, 6.383], [5.629, 3.878, 16.998], [5.134, 7.719, 11.09], [8.622, 1.734, 9.349], [7.708, 0.192, 13.665], [8.546, 9.016, 5.171], [10.033, 5.14, 12.086], [6.987, 0.029, 8.522], [0.841, 7.789, 7.027], [8.214, 6.169, 5.4], [1.482, 3.083, 5.796], [2.781, 10.474, 12.029], [2.172, 8.959, 11.851], [6.249, 7.796, 6.089], [5.566, 3.624, 7.045], [2.023, 5.207, 9.299], [0.816, 9.006, 16.601], [0.405, 0.495, 9.771], [2.477, 4.132, 6.564], [10.492, 2.224, 7.739], [0.139, 4.285, 14.476], [2.813, 8.44, 10.418], [4.744, 10.13, 10.268], [6.342, 7.662, 14.68], [5.664, 2.043, 7.357], [4.088, 3.887, 6.417], [4.992, 8.235, 8.416], [4.168, 0.586, 11.455], [6.736, 4.058, 5.996], [0.42, 5.437, 9.64], [9.41, 3.754, 5.813], [3.565, 0.443, 21.816], [8.885, 0.469, 19.687], [2.152, 5.7, 22.301], [7.378, 2.011, 20.136], [2.647, 9.145, 20.183], [8.773, 2.201, 23.78], [8.775, 9.197, 23.781], [10.496, 9.911, 19.801], [1.037, 0.45, 22.015], [6.288, 3.952, 22.016], [0.715, 9.201, 23.827], [2.797, 5.861, 17.02], [10.069, 0.45, 23.408], [10.003, 7.539, 18.643], [9.661, 4.159, 18.11], [2.153, 9.2, 22.301], [4.87, 10.204, 18.677], [8.774, 5.702, 23.783], [7.791, 7.041, 17.405], [8.317, 3.731, 19.515], [4.602, 4.824, 17.826], [7.728, 9.236, 20.182], [7.662, 5.574, 20.149], [3.39, 5.063, 15.209], [4.043, 7.564, 19.78], [5.982, 1.225, 17.994], [8.816, 7.444, 21.823], [3.523, 9.198, 23.774], [8.817, 0.445, 21.824], [0.715, 2.201, 23.828], [1.197, 0.549, 16.18], [2.049, 4.34, 18.267], [1.093, 8.827, 18.648], [6.289, 0.452, 22.015], [3.564, 3.947, 21.817], [1.036, 3.95, 22.012], [4.816, 7.45, 23.402], [2.712, 7.481, 18.286], [7.405, 9.201, 22.308], [2.151, 2.201, 22.3], [10.056, 1.174, 17.395], [5.963, 2.2, 23.829], [4.635, 2.201, 19.313], [6.194, 4.442, 15.514], [9.877, 2.311, 19.831], [4.816, 0.449, 23.401], [10.069, 3.949, 23.407], [0.557, 2.819, 18.267], [2.182, 2.344, 20.061], [1.038, 7.449, 22.014], [6.29, 7.452, 22.017], [3.513, 3.867, 19.6], [4.816, 3.95, 23.402], [5.963, 5.7, 23.829], [2.885, 10.384, 15.233], [8.576, 0.55, 15.903], [3.306, 5.76, 20.184], [7.403, 2.201, 22.307], [3.522, 2.198, 23.771], [3.524, 5.701, 23.772], [0.716, 5.699, 23.827], [10.069, 7.449, 23.406], [2.039, 0.261, 18.158], [8.004, 7.4, 19.366], [3.566, 7.446, 21.816], [5.958, 0.198, 16.107], [8.413, 9.02, 15.816], [8.814, 3.948, 21.824], [7.404, 5.701, 22.309], [5.963, 9.202, 23.828], [3.337, 0.571, 19.625], [9.494, 6.72, 14.319], [1.977, 3.626, 14.695], [1.653, 2.497, 16.399], [10.258, 0.49, 14.866], [4.904, 2.465, 16.599], [4.002, 3.81, 11.856], [3.468, 2.705, 13.639], [5.827, 7.57, 18.983], [5.029, 6.147, 14.451], [0.535, 9.134, 11.682], [5.33, 5.433, 12.404], [7.76, 0.312, 17.937], [8.109, 8.408, 13.662], [9.685, 7.299, 16.456], [2.333, 8.28, 15.164], [1.197, 6.533, 16.114], [6.814, 3.403, 18.006], [4.47, 1.171, 14.87], [7.936, 2.446, 15.611], [8.142, 4.523, 13.806], [6.176, 8.46, 16.715]]}, "structure_after_r2SCAN": {"cell_angstrom": [10.5, 10.5, 29.0], "elements": "O O O Si O O Si O O Si Si Si O O Si Si O Si O Si O Si Si Si O O Si O Si O O O Si Si O O Si O O Si O O Si O O O O O O O O O O Si O Si Si O O Si O O O O O O O O Si O O O O Hf Hf O O O O O O O O Hf Hf O O Hf O O O Hf O O O O Hf Hf O O O O Hf O Hf O O O Hf O Hf Hf O O O O O Hf Hf Hf O O O Hf Hf O O Hf O Hf O O O Hf O Hf O O O O Hf O Hf O In O O O In O O In O O O Ho In In O O In O O Ho", "tags": "01101111001111000100001000001101110101111011110100001100111001111000101021211221222121121211111111222211122221221211122112212211122222112112221111111111111111111111", "positions_angstrom": [[9.99, 1.163, 5.368], [6.772, 1.34, 10.916], [3.964, 7.923, 15.67], [6.334, 0.602, 7.157], [10.25, 8.452, 9.329], [7.673, 7.199, 11.908], [9.483, 5.615, 13.413], [2.714, 8.254, 13.008], [8.33, 4.993, 7.86], [7.31, 4.896, 9.124], [10.244, 1.949, 9.29], [4.463, 8.748, 9.866], [8.64, 10.01, 10.69], [0.103, 3.102, 10.372], [10.016, 8.405, 7.748], [2.273, 7.023, 6.978], [2.165, 5.665, 6.08], [6.333, 6.787, 11.213], [5.89, 4.426, 8.444], [10.462, 2.546, 6.157], [2.137, 4.033, 8.149], [7.879, 7.685, 5.934], [7.03, 3.928, 14.159], [8.198, 4.75, 6.243], [9.816, 9.944, 7.247], [5.176, 10.099, 6.605], [4.969, 8.501, 6.827], [7.59, 0.715, 6.139], [6.501, 1.456, 12.495], [6.67, 6.232, 9.75], [8.616, 7.689, 7.372], [6.234, 3.019, 12.979], [9.944, 4.609, 10.508], [10.234, 9.679, 10.361], [2.608, 6.528, 8.503], [8.333, 4.355, 10.261], [9.007, 10.452, 5.922], [4.013, 2.328, 10.619], [2.628, 5.017, 10.688], [7.716, 0.61, 9.843], [4.976, 0.806, 12.584], [3.49, 7.952, 6.383], [5.464, 4.341, 16.49], [5.42, 8.128, 11.006], [8.642, 1.78, 9.302], [7.513, 0.628, 13.383], [8.546, 9.016, 5.171], [10.104, 5.369, 11.917], [6.987, 0.029, 8.522], [0.841, 7.789, 7.027], [8.214, 6.169, 5.4], [1.482, 3.083, 5.796], [2.668, 10.662, 11.744], [2.234, 9.09, 11.694], [6.249, 7.796, 6.089], [5.566, 3.624, 7.045], [1.957, 5.233, 9.261], [0.51, 9.561, 16.188], [0.397, 0.541, 9.784], [2.477, 4.132, 6.564], [10.492, 2.224, 7.739], [-0.079, 4.756, 14.391], [2.919, 8.454, 10.355], [4.597, 10.363, 10.01], [6.089, 8.221, 14.062], [5.664, 2.043, 7.357], [4.088, 3.887, 6.417], [4.992, 8.235, 8.416], [4.018, 0.849, 11.17], [6.736, 4.058, 5.996], [0.33, 5.461, 9.441], [9.41, 3.754, 5.813], [3.344, 1.023, 21.286], [8.746, 1.035, 19.156], [1.931, 6.28, 21.771], [7.164, 2.526, 19.566], [2.424, 9.713, 19.701], [8.552, 2.781, 23.251], [8.554, 9.777, 23.252], [10.317, 10.444, 19.356], [0.816, 1.03, 21.486], [6.067, 4.531, 21.486], [0.494, 9.781, 23.298], [2.69, 6.394, 16.601], [9.848, 1.029, 22.878], [9.807, 8.052, 18.224], [9.485, 4.778, 17.656], [1.932, 9.779, 21.771], [4.678, 10.728, 18.333], [8.553, 6.281, 23.253], [7.629, 7.502, 16.928], [8.116, 4.31, 19.0], [4.422, 5.279, 17.3], [7.537, 9.818, 19.675], [7.435, 6.137, 19.645], [3.166, 5.64, 14.725], [3.925, 8.222, 19.257], [5.838, 1.722, 17.661], [8.595, 8.024, 21.294], [3.302, 9.777, 23.244], [8.596, 1.025, 21.295], [0.494, 2.78, 23.299], [0.939, 1.111, 15.759], [1.855, 4.949, 17.84], [0.885, 9.338, 18.207], [6.068, 1.032, 21.486], [3.342, 4.527, 21.288], [0.814, 4.53, 21.483], [4.595, 8.03, 22.873], [2.552, 8.075, 17.802], [7.184, 9.781, 21.779], [1.93, 2.781, 21.77], [9.855, 1.729, 17.006], [5.742, 2.78, 23.299], [4.449, 2.747, 18.889], [5.96, 4.877, 15.012], [9.671, 2.908, 19.364], [4.595, 1.029, 22.871], [9.848, 4.529, 22.877], [0.376, 3.422, 17.824], [1.964, 2.92, 19.532], [0.817, 8.029, 21.485], [6.069, 8.031, 21.488], [3.369, 4.428, 19.096], [4.595, 4.529, 22.872], [5.742, 6.279, 23.3], [2.609, 10.854, 14.825], [8.332, 0.991, 15.433], [3.383, 6.352, 19.572], [7.182, 2.781, 21.778], [3.3, 2.778, 23.241], [3.302, 6.281, 23.243], [0.495, 6.278, 23.298], [9.848, 8.029, 22.877], [1.848, 0.745, 17.671], [7.795, 7.964, 18.882], [3.344, 8.025, 21.286], [5.764, 0.61, 15.734], [8.22, 9.445, 15.331], [8.593, 4.528, 21.295], [7.183, 6.28, 21.78], [5.742, 9.782, 23.299], [3.101, 1.136, 19.138], [9.34, 7.154, 13.967], [1.797, 4.142, 14.291], [1.53, 3.012, 16.024], [10.031, 1.052, 14.424], [4.747, 2.891, 16.222], [4.084, 4.036, 11.694], [3.302, 3.074, 13.398], [5.684, 8.162, 18.415], [4.52, 6.952, 13.773], [0.587, 9.145, 11.636], [5.296, 5.781, 12.093], [7.592, 0.772, 17.453], [7.95, 8.814, 13.22], [9.526, 7.743, 16.049], [2.155, 8.82, 14.965], [1.065, 7.082, 15.726], [6.659, 3.941, 17.512], [4.253, 1.56, 14.597], [7.64, 2.855, 15.148], [8.019, 4.9, 13.405], [6.045, 8.889, 16.167]]}, "notes_on_the_results": {"known_limit": "Where our DFT code holds a lanthanide's 4f shell in the core, it uses pslibrary's PAW files with an added f projector. That projector was set by agreement with VASP, so a repeat in VASP isn't wholly independent. "}, "run_times": ["melt and quench of 2 cells with the learned potential PET-MAD, 64 runs (164 atoms): 1,989 to 6,169 s each on 4 vCPUs (AMD EPYC, Intel Xeon).", "r²SCAN relaxation in our DFT code, 128 runs (164 atoms): 141 to 1,187 s each on 16 vCPUs (AMD EPYC, Intel Xeon).", "HSE06 single point in our DFT code, 4 runs (164 atoms): 423 to 1,317 s each on 16 vCPUs (AMD EPYC, Intel Xeon)."]}